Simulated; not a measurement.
{"formula": "Cs5P5Se12", "space_group": "P-4", "property": "relaxed structure and ground state", "method": {"name": "r²SCAN-L", "program": "VASP 6.6.1", "in_general": "The crystal is relaxed with density functional theory in VASP, a plane-wave PAW code, using r²SCAN-L, a meta-GGA functional that takes the density's Laplacian in place of the orbitals' kinetic energy, with spin. DFT starts from a learned potential's guess (PET-MAD or PET-OMat) where that lies near the starting structure, and from the starting structure too where the guess goes far. A few collinear magnetic orders are tried wherever a moment survives, and the relaxation keeps the starting symmetry unless such an order lowers it. All this is at 0 K, for perfectly ordered crystals, without zero-point energy, spin–orbit coupling, a Hubbard U or long-range dispersion forces. VASP gives the energies, forces and stresses, and our own optimiser moves the atoms and the cell, with the stress corrected for the finite cutoff. With moments it converges badly in VASP at these settings. In our tests on 16 small magnets a tenth of its runs failed, and only four crystals had a result after four or more hours on 16 CPUs. Four elements that it doesn't take here converged in it to energies that seem too low by over 0.1 eV per atom, and a compound could do the same.", "caveats": ["In our tests this functional took one or more elements, which it isn't run on, to energies that seem too low by over 0.1 eV per atom. A compound could do the same."]}, "values": {"volume_Å3_per_atom": 34.57, "density_g_per_cm3": 3.86, "formation_energy_eV_per_atom": -0.703, "band_gap_eV": 1.6, "least_direct_gap_eV": 1.72, "magnetic_order": "none"}, "structure": {"cell": {"a": 14.139, "c": 7.607}, "sites": [["Cs", "2e", 0, 0, 0.2477], ["Cs", "4h", 0.0335, 0.3219, 0.2533], ["Cs", "4h", 0.3075, 0.3453, 0.725], ["P", "2g", 0, 0.5, 0.7517], ["P", "4h", 0.1115, 0.7438, 0.7461], ["P", "4h", 0.1992, 0.6077, 0.7303], ["Se", "4h", 0.0345, 0.3151, 0.7468], ["Se", "4h", 0.1267, 0.521, 0.9503], ["Se", "4h", 0.1461, 0.8232, 0.5099], ["Se", "4h", 0.1477, 0.8148, 0.9898], ["Se", "4h", 0.1654, 0.5376, 0.4847], ["Se", "4h", 0.3452, 0.6286, 0.7888]], "relaxed_in": "r²SCAN-L", "starting_structure": "a measured one from the Crystallography Open Database", "before_relaxation": {"space_group": "P-4", "cell": {"a": 13.968, "c": 7.546}, "sites": [["Cs", "2e", 0, 0, 0.2477], ["Cs", "4h", 0.0355, 0.324, 0.2544], ["Cs", "4h", 0.3124, 0.3453, 0.7288], ["P", "2g", 0, 0.5, 0.754], ["P", "4h", 0.1125, 0.7436, 0.7463], ["P", "4h", 0.1994, 0.6076, 0.7322], ["Se", "4h", 0.0355, 0.3129, 0.7479], ["Se", "4h", 0.1275, 0.5222, 0.9526], ["Se", "4h", 0.1473, 0.822, 0.5089], ["Se", "4h", 0.1492, 0.8144, 0.991], ["Se", "4h", 0.1651, 0.5356, 0.4867], ["Se", "4h", 0.3466, 0.6302, 0.7868]]}}, "measured": ["Measured at 292 K: a = 13.968 Å and c = 7.546 Å (Chung et al., Chemical Communications, 2007; COD 7102351). The relaxed volume is 3.3% larger. In the measured cell, the relaxed fractional coordinates put every atom within 0.08 Å of its measured place."], "notes_on_the_results": {"notes": ["Relaxed Cs₅P₅Se₁₂: space group P-4, 44 atoms in the primitive cell, 34.57 Å³ per atom, 3.86 g/cm³", "Neighbours: Cs1 has 8 Se (2 at 3.73, 4 at 3.81 and 2 at 3.88 Å), 2 Cs at 3.77 and 3.84 Å and 2 P at 3.95 Å [2 more Se at 4.48 Å]. Cs2 has 10 Se at 3.68 to 3.98 Å. Cs3 has 9 Se at 3.72 to 4.07 Å [1 more Se at 4.64 Å]. P1 has 4 Se (2 at 2.36 and 2 at 2.66 Å, the nearest two 101° apart). P2 has 3 Se (2 at 2.17 and 1 at 2.23 Å), 1 P at 2.29 Å and 1 Cs at 3.95 Å. P3 has 3 Se (1 at 2.13, 1 at 2.17 and 1 at 2.31 Å) and 1 P at 2.29 Å. Se1 has 2 P at 2.23 and 2.66 Å (101° apart) and 3 Cs (1 at 3.76, 1 at 3.85 and 1 at 3.89 Å). Se2 has 2 P at 2.31 and 2.36 Å (87° apart) and 3 Cs (1 at 3.87, 1 at 3.92 and 1 at 3.95 Å). Se3 and Se4 have 1 P at 2.17 Å and 5 Cs at 3.68 to 3.94 Å. Se5 has 1 P at 2.17 Å and 4 Cs at 3.72 to 3.98 Å. Se6 has 1 P at 2.13 Å and 3 Cs (1 at 3.81, 1 at 4.01 and 1 at 4.07 Å).", "Formation energy: −0.703 eV per atom, from bcc Cs (space group Im-3m), black P (space group Cmce; measured enthalpies usually start from red P or else from white P, which lies higher) and trigonal Se (space group P3_121).", "Magnetism: no moments survive from a start with parallel spins.", "Band gap (r²SCAN-L): 1.60 eV, indirect, from Γ to M. The least direct gap is 1.72 eV, at Γ."]}, "run_times": {"this_calculation": ["The learned potential PET-MAD, first guess at the structure, which DFT may not use (44 atoms): 14 s on 4 vCPUs (AMD EPYC).", "VASP, r²SCAN-L single point, 2 runs (44 atoms): 25 min (16 k-points) and 30 min (4 k-points, spin-polarised, light settings) on 16 vCPUs.", "The learned potential PET-OMat, finite-difference Hessian to precondition DFT's relaxation (44 atoms): 13 s on 4 vCPUs (AMD EPYC).", "VASP, r²SCAN-L relaxation (44 atoms, 4 k-points, 4 steps): 49 min on 16 vCPUs (Intel Xeon).", "VASP, r²SCAN-L single point with band energies (44 atoms, 8 k-points, bands at 55 k-points): 59 min on 16 vCPUs (Intel Xeon).", "Together these used 44 vCPU-hours."]}}